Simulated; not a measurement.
{"material": "amorphous SiO₂/largely crystalline HfO₂ with an oxide layer of 75% Zr and 25% P", "family": "dipole layers between amorphous silica and largely crystalline hafnia", "design": {"dopant": "P", "codopant": "Zr", "share": 75}, "added_cations_1e14_per_cm2": {"P": 1.81, "Zr": 5.44}, "method": "Learned potentials made this structure. NEP89 quenched the two films, and PET-MAD relaxed them, and then, with every mass set to 25 u, melted the middle of the stack at 5000 K, held it at 3200 K for 4.5 ps, cooled it to 1400 K in 9 ps and then to 100 K, and relaxed it. r²SCAN at 500 eV (PAW, Γ point, dipole correction) then relaxed it for up to 12 steps, towards 0.12 eV/Å. Atoms tagged 0 stayed where the potentials put them, and those tagged 2 moved as one body. The undoped stacks' and crystalline oxides' values were calculated beforehand in the DFT code, with the same PAW files. A threshold shift is the vacuum step of a blank, which is the same stack with a layer of HfO₂, less this stack's. In trials with P alone, no chain of bonds joined the silica to the hafnia in 3 of 16 cells. The shift of such a cell is that of two separate faces with the oxide between them, and not of a bonded gate stack.", "check_against_measurements": "This method missed its check: for six elements, differences between mean shifts were 0.32 V off, where 0.25 was allowed and predicting no change gives 0.44. That supports a large change's direction, and not its size. The other quantities are unchecked. No measured shift was compared for P. No measured shift was compared for Zr.", "limits": "There is no silicon channel, gate metal or fixed charge, and the layer was put at the interface by hand. The potentials have no explicit long-range electrostatics. PET-MAD's energies favour large dipoles more than r²SCAN's do, so it probably exaggerates differences between layers. The slab's free faces can set its gap. The melt's height is fixed by an assumed volume for each oxide, which the added thickness mostly repeats.", "note": "This is one small glass. Its step scatters from glass to glass by 0.6 to 1.2 V, depending on the layer, so only the mean of many is a prediction. A state's shares are as the DFT code divides it among the atoms, and another division would give other shares.", "zero_of_the_shifts": "The blank only adds HfO₂ to HfO₂, which should shift nothing, yet its vacuum step lies 0.26 ± 0.05 V from that of the stack with no layer, for an unknown cause. So the zero of these shifts is unsure by about that much, and those from the blank were mostly more negative than the measured ones. This layer's mean shift is negative from the blank and positive from the stack with no layer, so the calculation doesn't show which way it moves a threshold.", "threshold_shift_of_all_cells_V": {"mean": -0.114, "standard_error": 0.075, "cells": 125, "mean_from_the_stack_with_no_layer": 0.138}, "r2SCAN": {"vacuum_step_hafnia_less_silica_eV": -1.634, "slab_gap_eV": 4.335, "highest_filled_state_shares": {"O": 0.96, "Si": 0.02, "Hf": 0.01, "P": 0.0, "Zr": 0.02}, "lowest_empty_state_shares": {"O": 0.4, "Si": 0.0, "Hf": 0.58, "P": 0.0, "Zr": 0.03}, "threshold_shift_V": 0.283, "largest_force_left_eV_per_angstrom": 0.1, "dopants": {"P": {"effective_coordination_number": 3.95, "oxygen_bond_angstrom": 1.536, "share_of_its_oxygens_on_Si": 0.12, "share_of_its_oxygens_on_Hf": 0.5}, "Zr": {"effective_coordination_number": 4.7, "oxygen_bond_angstrom": 2.04, "share_of_its_oxygens_on_Si": 0.15, "share_of_its_oxygens_on_Hf": 0.65}}, "Si_O_Si_bridges": 45, "oxygens_on_one_Si": 6, "O_O_bonds": 0}, "structure_from_the_learned_potentials": {"cell_angstrom": [10.5, 10.5, 29.0], "elements": "O O O O Si O O Si O Si O Si O O O O O Si Si O O Si Si Si O Si O O O Si O O O Si Si O O O Si O Si O O Si O Si O O Si O O O O O Si O O O O O O Si O Si Si O O O Si O O Si O O Hf O O O O O Hf O Hf Hf O O O Hf Hf O Hf Hf O O Hf Hf O O O O O O O O O Hf O O Hf Hf O O O O O O O Hf O O O Hf Hf Hf O Hf Hf O O O Hf O O O Hf O O O Hf O Hf O Hf O O O P Zr O O Zr O O Zr O Zr O O Zr O P O O O Zr O O O O", "tags": "1110101011001110101010100111111101010000011100000000000110011100111100011122121222121121222221111111221212212122121121211121112222122112211121221111111111111111111111111", "positions_angstrom": [[2.801, 5.377, 11.311], [7.958, 8.483, 9.32], [9.634, 7.369, 13.796], [5.884, 2.443, 5.295], [3.593, 1.696, 13.045], [0.564, 1.267, 5.21], [2.204, 0.936, 12.758], [8.22, 1.629, 8.095], [8.716, 6.051, 9.293], [3.982, 5.176, 10.171], [4.979, 0.571, 7.061], [3.121, 4.092, 7.478], [2.302, 5.348, 14.815], [0.221, 9.086, 9.326], [9.425, 7.716, 11.193], [8.508, 2.124, 5.056], [9.07, 10.405, 10.657], [9.2, 8.319, 5.673], [1.472, 8.201, 8.821], [8.0, 7.351, 5.067], [5.617, 1.179, 9.471], [5.835, 0.018, 8.314], [9.31, 8.934, 10.13], [1.862, 1.843, 8.573], [3.276, 1.653, 5.427], [4.343, 7.844, 8.855], [8.617, 2.121, 9.599], [3.178, 4.973, 8.794], [0.142, 1.148, 14.419], [1.38, 6.215, 11.193], [10.467, 5.359, 11.272], [1.304, 6.815, 9.671], [7.012, 6.582, 7.344], [9.09, 6.147, 10.889], [3.934, 6.487, 5.965], [2.982, 8.647, 9.257], [9.583, 1.3, 7.292], [5.411, 6.386, 5.271], [4.66, 1.943, 6.245], [0.157, 7.94, 5.023], [6.974, 6.236, 5.742], [0.384, 9.59, 12.844], [3.13, 1.957, 9.543], [0.624, 0.703, 12.979], [1.915, 0.639, 7.481], [9.534, 1.0, 5.689], [1.792, 3.168, 7.61], [2.84, 7.321, 5.106], [8.152, 7.243, 8.304], [7.395, 0.229, 7.907], [2.162, 9.77, 5.22], [4.149, 7.168, 7.407], [7.429, 4.682, 5.424], [3.195, 5.057, 6.19], [1.643, 8.293, 5.603], [10.275, 1.654, 11.942], [4.729, 6.637, 9.916], [9.048, 9.944, 5.421], [7.467, 2.858, 7.337], [7.803, 5.593, 11.769], [4.837, 3.788, 10.367], [9.796, 1.349, 10.436], [4.41, 3.12, 7.334], [1.981, 0.748, 5.836], [4.57, 2.145, 10.254], [0.618, 1.553, 9.538], [5.459, 9.017, 8.737], [4.542, 1.538, 11.74], [7.337, 3.072, 5.729], [9.196, 7.953, 7.276], [1.437, 8.235, 7.2], [0.536, 8.102, 13.519], [0.349, 3.457, 20.286], [1.62, 4.299, 17.75], [2.206, 0.609, 23.549], [0.453, 7.008, 23.973], [4.207, 0.8, 20.089], [2.209, 9.856, 21.965], [2.268, 9.523, 18.626], [5.706, 9.863, 21.961], [9.205, 0.61, 23.547], [5.706, 7.336, 22.162], [5.566, 9.96, 19.89], [5.706, 0.613, 23.545], [7.326, 3.475, 20.303], [5.652, 6.357, 18.202], [5.706, 2.086, 22.155], [4.06, 4.9, 14.055], [7.457, 8.45, 22.445], [7.456, 4.567, 23.918], [5.706, 5.862, 23.55], [0.457, 3.195, 22.447], [3.957, 4.566, 23.921], [7.305, 0.642, 19.886], [7.42, 7.639, 18.538], [2.278, 4.277, 19.739], [5.881, 8.979, 18.136], [3.441, 5.934, 19.618], [0.227, 0.791, 19.793], [0.751, 0.594, 16.962], [0.456, 4.565, 23.918], [9.206, 7.331, 22.152], [0.522, 8.639, 20.396], [7.459, 7.01, 23.972], [9.077, 8.738, 18.346], [7.457, 3.2, 22.444], [2.206, 7.328, 22.159], [7.578, 1.487, 15.015], [3.955, 8.448, 22.449], [6.177, 5.291, 16.505], [7.456, 9.817, 23.92], [0.454, 9.815, 23.915], [6.27, 9.146, 15.137], [2.206, 2.078, 22.157], [0.737, 5.996, 19.801], [7.386, 7.037, 16.533], [3.954, 7.008, 23.977], [7.235, 2.236, 18.653], [9.207, 2.081, 22.157], [5.91, 1.318, 17.464], [4.105, 3.592, 20.329], [9.513, 5.064, 20.014], [3.955, 3.199, 22.447], [1.684, 9.317, 16.641], [5.189, 3.799, 15.352], [9.163, 10.024, 19.807], [2.206, 5.859, 23.55], [5.705, 4.614, 21.963], [3.955, 1.758, 23.973], [3.957, 9.817, 23.922], [2.17, 7.611, 19.601], [7.455, 1.76, 23.97], [9.204, 9.859, 21.962], [1.879, 7.368, 17.536], [2.294, 0.369, 20.054], [9.207, 4.608, 21.961], [0.456, 1.756, 23.976], [3.913, 8.566, 20.37], [5.577, 4.931, 19.771], [7.373, 8.662, 20.353], [9.206, 5.861, 23.544], [4.749, 6.413, 15.548], [0.457, 8.445, 22.444], [2.208, 4.607, 21.966], [2.235, 2.162, 19.054], [9.843, 5.527, 16.362], [6.82, 6.167, 12.871], [1.39, 5.773, 16.423], [7.826, 4.005, 16.257], [6.909, 7.685, 12.856], [9.294, 0.804, 15.789], [3.517, 9.499, 16.139], [9.256, 3.947, 18.263], [7.956, 7.953, 14.742], [7.779, 6.006, 19.656], [0.422, 2.2, 18.223], [4.37, 1.106, 14.328], [5.985, 3.901, 18.11], [5.76, 1.769, 15.553], [3.369, 3.28, 13.267], [9.257, 4.155, 16.685], [5.408, 5.598, 12.617], [1.448, 7.241, 12.445], [8.904, 1.321, 17.933], [5.071, 8.336, 16.338], [9.078, 9.406, 15.545], [1.249, 8.159, 15.009], [7.253, 5.758, 14.294], [10.149, 3.013, 16.222]]}, "structure_after_r2SCAN": {"cell_angstrom": [10.5, 10.5, 29.0], "elements": "O O O O Si O O Si O Si O Si O O O O O Si Si O O Si Si Si O Si O O O Si O O O Si Si O O O Si O Si O O Si O Si O O Si O O O O O Si O O O O O O Si O Si Si O O O Si O O Si O O Hf O O O O O Hf O Hf Hf O O O Hf Hf O Hf Hf O O Hf Hf O O O O O O O O O Hf O O Hf Hf O O O O O O O Hf O O O Hf Hf Hf O Hf Hf O O O Hf O O O Hf O O O Hf O Hf O Hf O O O P Zr O O Zr O O Zr O Zr O O Zr O P O O O Zr O O O O", "tags": "1110101011001110101010100111111101010000011100000000000110011100111100011122121222121121222221111111221212212122121121211121112222122112211121221111111111111111111111111", "positions_angstrom": [[2.819, 5.463, 11.307], [7.972, 8.5, 9.314], [9.695, 7.655, 13.796], [5.884, 2.443, 5.295], [3.707, 1.94, 13.042], [0.564, 1.267, 5.21], [2.289, 1.242, 12.749], [8.22, 1.629, 8.095], [8.728, 6.078, 9.321], [3.97, 5.218, 10.143], [4.979, 0.571, 7.061], [3.121, 4.092, 7.478], [2.368, 5.588, 14.804], [0.227, 9.162, 9.282], [9.496, 7.796, 11.17], [8.508, 2.124, 5.056], [9.094, 10.439, 10.69], [9.2, 8.319, 5.673], [1.478, 8.258, 8.813], [8.0, 7.351, 5.067], [5.619, 1.191, 9.46], [5.835, 0.018, 8.314], [9.325, 8.991, 10.096], [1.862, 1.843, 8.573], [3.276, 1.653, 5.427], [4.337, 7.869, 8.84], [8.622, 2.136, 9.594], [3.144, 4.986, 8.788], [0.283, 1.343, 14.428], [1.405, 6.311, 11.212], [10.502, 5.443, 11.32], [1.309, 6.888, 9.684], [7.012, 6.582, 7.344], [9.134, 6.232, 10.907], [3.934, 6.487, 5.965], [2.991, 8.7, 9.236], [9.583, 1.3, 7.292], [5.411, 6.386, 5.271], [4.66, 1.943, 6.245], [0.157, 7.94, 5.023], [6.974, 6.236, 5.742], [0.592, 9.779, 12.851], [3.137, 1.97, 9.545], [0.734, 0.904, 12.974], [1.915, 0.639, 7.481], [9.534, 1.0, 5.689], [1.792, 3.168, 7.61], [2.84, 7.321, 5.106], [8.152, 7.243, 8.304], [7.395, 0.229, 7.907], [2.162, 9.77, 5.22], [4.149, 7.168, 7.407], [7.429, 4.682, 5.424], [3.195, 5.057, 6.19], [1.643, 8.293, 5.603], [10.291, 1.752, 11.935], [4.725, 6.667, 9.894], [9.048, 9.944, 5.421], [7.467, 2.858, 7.337], [7.851, 5.77, 11.838], [4.845, 3.843, 10.321], [9.803, 1.384, 10.443], [4.41, 3.12, 7.334], [1.981, 0.748, 5.836], [4.59, 2.193, 10.225], [0.623, 1.562, 9.541], [5.474, 9.016, 8.724], [4.624, 1.663, 11.738], [7.337, 3.072, 5.729], [9.196, 7.953, 7.276], [1.437, 8.235, 7.2], [0.638, 8.288, 13.512], [0.406, 3.967, 20.249], [1.615, 4.839, 17.709], [2.252, 1.171, 23.504], [0.5, 7.569, 23.929], [4.298, 1.331, 19.985], [2.256, 10.418, 21.92], [2.309, 10.006, 18.554], [5.753, 10.425, 21.917], [9.251, 1.172, 23.502], [5.752, 7.898, 22.118], [5.638, 10.47, 19.828], [5.752, 1.175, 23.501], [7.413, 3.997, 20.252], [5.688, 6.843, 18.141], [5.752, 2.648, 22.111], [4.122, 5.186, 14.038], [7.503, 9.012, 22.4], [7.503, 5.129, 23.874], [5.752, 6.424, 23.505], [0.504, 3.757, 22.402], [4.004, 5.128, 23.877], [7.366, 1.158, 19.84], [7.481, 8.139, 18.494], [2.31, 4.801, 19.673], [5.926, 9.449, 18.077], [3.455, 6.471, 19.555], [0.318, 1.304, 19.761], [0.807, 1.014, 16.957], [0.502, 5.127, 23.874], [9.253, 7.893, 22.108], [0.541, 9.191, 20.348], [7.505, 7.572, 23.927], [9.136, 9.224, 18.295], [7.503, 3.761, 22.4], [2.252, 7.89, 22.114], [7.715, 1.837, 14.916], [4.001, 9.01, 22.404], [6.249, 5.701, 16.47], [7.503, 10.379, 23.875], [0.501, 10.377, 23.871], [6.32, 9.457, 15.111], [2.252, 2.64, 22.113], [0.738, 6.519, 19.797], [7.5, 7.417, 16.524], [4.0, 7.57, 23.932], [7.34, 2.728, 18.6], [9.254, 2.643, 22.113], [6.052, 1.786, 17.392], [4.146, 4.139, 20.286], [9.547, 5.535, 19.952], [4.002, 3.761, 22.402], [1.702, 9.714, 16.606], [5.3, 4.162, 15.323], [9.26, 10.524, 19.75], [2.252, 6.421, 23.506], [5.752, 5.176, 21.919], [4.002, 2.32, 23.928], [4.004, 10.378, 23.878], [2.188, 8.11, 19.567], [7.501, 2.322, 23.926], [9.25, 10.421, 21.917], [1.862, 7.825, 17.533], [2.395, 0.865, 19.984], [9.253, 5.17, 21.916], [0.502, 2.318, 23.932], [3.936, 9.137, 20.325], [5.641, 5.431, 19.717], [7.424, 9.172, 20.3], [9.252, 6.423, 23.5], [4.786, 6.772, 15.526], [0.503, 9.006, 22.4], [2.255, 5.169, 21.921], [2.307, 2.67, 18.988], [9.881, 5.895, 16.239], [6.883, 6.456, 12.882], [1.406, 6.276, 16.296], [7.87, 4.339, 16.246], [7.022, 7.965, 12.801], [9.378, 1.157, 15.779], [3.524, 9.846, 16.075], [9.332, 4.372, 18.194], [8.025, 8.311, 14.716], [7.826, 6.505, 19.605], [0.504, 2.663, 18.166], [4.478, 1.392, 14.347], [6.042, 4.368, 18.091], [5.903, 2.156, 15.477], [3.559, 3.54, 13.217], [9.319, 4.531, 16.607], [5.468, 5.913, 12.63], [1.501, 7.364, 12.45], [8.987, 1.735, 17.906], [5.091, 8.699, 16.319], [9.17, 9.748, 15.518], [1.33, 8.302, 15.03], [7.293, 6.106, 14.33], [10.204, 3.386, 16.146]]}, "run_times": ["melt and quench of 2 cells with the learned potential PET-MAD, 64 runs (169 atoms): 2,249 to 5,240 s each on 4 vCPUs (AMD EPYC, Intel Xeon).", "r²SCAN relaxation, 126 runs (169 atoms): 118 to 813 s each on 16 vCPUs (AMD EPYC, Intel Xeon).", "HSE06 single point, 3 runs (169 atoms): 500 to 731 s each on 16 vCPUs (AMD EPYC)."]}